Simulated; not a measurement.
{"formula": "LaCoF7", "space_group": "P2_1/c", "property": "Bader charges", "method": {"name": "r²SCAN+U (U = 2.3 eV on Co), with Bader's analysis of the density", "program": "our DFT code", "known_error": "In our tests on over 100 crystals, our DFT code's and VASP's mean charges of an element differed by 0.01 e in the median, and by about 0.3 e at most, in perchlorates, where our DFT code's match a calculation with all the electrons."}, "notes": ["Sites are numbered by element in the order of the structure's list, and are given only where an element's atoms differ by 0.05 e or more.", "A Bader charge is not an oxidation state: in a salt it's usually smaller, and in an alloy it also counts how the atoms share the space.", "Our own script averages the atoms' charges, and gives any maximum of the density on a bond between two like atoms of a non-metal or metalloid to those atoms.", "The remaining notes are on the crystal's structure and ground state.", "In our tests on five chlorides and bromides, the gap in r²SCAN with a U was up to 1.5 eV too narrow. We have tested no fluoride, whose gap may be several eV too narrow.", "r²SCAN+U can choose the wrong magnetic order, or give one to a crystal that really has none."], "caution": "The crystal's structure or ground state is in some doubt; see the notes after the results.", "structure": {"cell": {"a": 9.088, "b": 5.31, "c": 12.185, "beta": 119.12}, "sites": [["La", "4e", 0.1911, 0.2363, 0.2614], ["Co", "4e", 0.2775, 0.7428, 0.0418], ["F", "4e", 0.041, 0.6392, 0.7223], ["F", "4e", 0.0536, 0.7368, 0.9552], ["F", "4e", 0.2702, 0.5678, 0.1646], ["F", "4e", 0.2706, 0.0248, 0.1183], ["F", "4e", 0.2863, 0.0412, 0.4667], ["F", "4e", 0.2896, 0.5801, 0.4221], ["F", "4e", 0.5014, 0.7364, 0.1318]], "relaxed_in": "r²SCAN+U (U = 2.3 eV on Co)", "starting_structure": "a guess, made by putting other elements into another crystal's structure, and relaxing or resizing it with learned potentials"}, "values": {"mean_charges_e": {"La": 2.44, "Co": 2.05, "F": -0.64}, "charges_of_unlike_sites_e": {"F1": -0.77, "F2": -0.61, "F3": -0.63, "F4": -0.62, "F5": -0.62, "F6": -0.62, "F7": -0.62}, "mean_basin_volumes_Å3": {"La": 17.7, "Co": 6.1, "F": 14.4}}, "ground_state": {"method": "r²SCAN+U", "program": "our DFT code", "energy_above_hull_meV_per_atom": 0, "magnetic_order": "antiferromagnetic", "kind_of_order_is_decided_in_this_method": false}, "notes_on_the_results": {"notes": ["The basins leave out 3% of the cell, where the density is under 0.001 electrons per bohr³.", "The remaining notes are on the crystal's structure and ground state.", "The magnetic order is undecided, since the lowest states are too close to rank with confidence.", "The gap depends on the order: in r²SCAN+U and on the same k-points, another state, with a net moment of 0.5 μB per formula unit, has a gap that is 0.11 eV narrower."]}, "run_times": {"this_property": ["Our DFT code, r²SCAN+U single point with Bader charges (36 atoms, 72 k-points, spin-polarised): 2.6 min on 16 vCPUs (AMD EPYC)."]}}